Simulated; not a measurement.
{"material": "perovskite CaTiO₃ with 1 Zr for Ti in 8 formula units, stress-free", "wanted": "its permittivity, soft modes and gap, as a capacitor's dielectric", "series": ["perovskite ATiO₃ with 1 Zr for Ti in 8 formula units, stress-free: A changes", "perovskite CaTiO₃ with n times 1 Zr for Ti, with its cations in a quasi-random order, stress-free: the share changes", "perovskite CaTiO₃ with 1 M for Ti in 8 formula units, stress-free: M changes"], "method": "Plane-wave PAW DFT in VASP 6.6.1 (a patched build, r10), at 0 K and without spin, in a neutral periodic cell, Ca₈Ti₇ZrO₂₄. It has a cutoff of 600 eV, mostly the GW potentials, a correction for Pulay stress, and 8 k-points, moved a quarter of a step off Γ. The learned potential PET-MAD searched for distortions from 34 shaken starts, and PBEsol relaxed its lowest 2 minima and went on from the lowest. Each functional relaxed the atoms and the lattice itself, and went on downhill wherever a vibration at Γ was unstable, alone or with a strain, whose stiffness was taken from the learned potential. So only distortions with this cell's period were tried. PBEsol then relaxed the cell again from forms in which some or all of its oppositely polarised chains of octahedra were made parallel. None ended in another form of this phase that was clearly lower. Force constants are by central differences: along all 117 directions in PBEsol, and along the soft and polar ones (17 in r²SCAN+rVV10 and 25 in the LDA) in the others, with PBEsol's between the rest. Optical permittivities and Born charges are by perturbation theory, which VASP doesn't have for meta-GGAs. So each permittivity that is labelled r²SCAN+rVV10 has that functional's structure and forces, but PBEsol's optical part and Born charges on that structure. For fields of 1 MV/cm, the atoms are relaxed at fixed strain under the field's forces on their zero-field Born charges, with the symmetry that the field leaves. Gaps are on a finer mesh through Γ. A hybrid's is for the r²SCAN+rVV10 structure, as PBEsol's gap there plus the hybrid's change from it on a coarse mesh. The dielectric-dependent hybrid is PBE0 with its share of exact exchange set to 1 over PBEsol's mean optical permittivity there.", "definitions": "Permittivities are relative and at fixed strain, for one domain with classical ions at 0 K, and have no part from moving walls, hopping defects or carriers. a, b and c are the conventional axes of the ideal perovskite structure, as this cell deforms them. Where it shears them, values along a, b and c are along the three perpendicular directions that lie nearest to them. A mean is a third of the trace. A numerical range is for every force constant being 0.1 eV/Å² stiffer or softer, and a permittivity is given as over a value where a direction that carries a dipole is too flat to resolve. The permittivity between two fields is the change in electric displacement over the change in field, each applied to the relaxed cell. An axis's soft mode is the lowest transverse vibration that gives at least a tenth of the ions' permittivity along it, or else the one that gives most. Where several give about a tenth, a slight change in the forces can change which that is. A negative frequency is an imaginary one. A polar distortion is one that allows a polarisation which the ions on their ideal sites wouldn't, and may be only a dopant's off-centring. Shifts are from the nearest ideal sites, less the anions' mean shift. Their polarisation has no part from the electrons, and includes that of the atoms that move around a dopant or vacancy, which isn't ferroelectricity. Space groups hold within 0.012 Å, and coordinations are Hoppe's effective ones. A cell's framework is the bonds of the cations on Ti's sites, up to 1.3 times each one's mean length. The cell counts as its phase while it keeps most of the ideal framework's bonds, gains few others, and keeps roughly its shape, so it may be tilted, distorted, or rebuilt around a dopant.", "known_errors": ["Against measurements, where the first method is judged by marks that were set beforehand. In these checks alone, a cell with any polar distortion counts as having a 1/ε of 0, since none of the measured crystals is ferroelectric.", "1/ε of titanates and KTaO₃ at room temperature, in r²SCAN+rVV10, PBEsol and the LDA: 5 values are off by a mean 46%, 61% and 32%, or with signs −43%, −61% and −12% (mark 20%). That misses. Scored again afterwards, with each polar cell's own permittivity: 5 values are off by a mean 36%, 42% and 32%, or with signs −33%, −41% and −12%.", "1/ε of rutile, titanates and BaZrO₃ under 50 K, in r²SCAN+rVV10, PBEsol and the LDA: 6 values are off by a mean 32%, 49% and 31%, or with signs −27%, −49% and −2.7% (mark 20%). That misses.", "1/ε between undoped oxides or their axes, in r²SCAN+rVV10, PBEsol and the LDA: 20 changes are off by 23%, 24% and 26% of their mean size (mark 50%); the sign is right in 20, 20 and 20 of 20 (mark 80%). That passes. Scored again afterwards, with each polar cell's own permittivity: 20 changes are off by 24%, 26% and 26% of their mean size; the sign is right in 20, 19 and 20 of 20.", "1/ε with doping or alloying, in rutile, perovskites and MgO, where Al in rutile has only a sign, in r²SCAN+rVV10, PBEsol and the LDA: 7 changes are off by 132%, 122% and 136% of their mean size (mark 50%); the sign is right in 8, 5 and 7 of 10 (mark 80%). That misses. Scored again afterwards, with each polar cell's own permittivity: 7 changes are off by 62%, 72% and 63% of their mean size; the sign is right in 8, 6 and 7 of 10.", "Whether a crystal, alloy or strained film is ferroelectric when cold, in r²SCAN+rVV10, PBEsol and the LDA: it's right in 17, 15 and 17 of 19 (mark 80%). That passes.", "SrTiO₃'s permittivity between ±1 MV/cm at room temperature, from a fit that is probably extrapolated, and which of two directions in rutile a field lowers more, in r²SCAN+rVV10, PBEsol and the LDA: 1 value is off by 39%, 54% and 17%, or with signs 39%, 54% and 17% (mark 30%); the sign is right in 1, 1 and 1 of 1 (mark 100%). That misses.", "Undoped oxides' soft modes at room temperature, in r²SCAN+rVV10, PBEsol and the LDA: 11 values are off by a mean 17%, 27% and 15%, or with signs −14%, −27% and −9% (mark 15%). That misses.", "Undoped oxides' lattice constants at room temperature, in r²SCAN+rVV10, PBEsol and the LDA: 12 values are off by a mean 0.2%, 0.3% and 1.2%, or with signs −0.2%, −0.3% and −1.2% (mark 0.5%). That passes.", "Undoped oxides' optical permittivity, which for the first method is PBEsol's on its structure, in r²SCAN+rVV10, PBEsol and the LDA: 7 values are off by a mean 15%, 16% and 15%, or with signs 15%, 16% and 15% (mark 10%). That misses.", "Undoped oxides' gaps, mostly optical ones, in HSE06, the dielectric-dependent hybrid, r²SCAN+rVV10, PBEsol and the LDA: 18 values are off by a mean 8%, 6%, 29%, 42% and 40%, or with signs −2.6%, 3.0%, −29%, −42% and −40% (mark 10%); 11 changes are off by 38%, 20%, 38%, 48% and 43% of their mean size (mark 50%); the sign is right in 10, 11, 10, 9 and 10 of 11 (mark 80%). That passes.", "Undoped CaTiO₃'s permittivity in r²SCAN+rVV10 is about 290 to 590 along its axes, against a measured 170 at room temperature (quoted by Železný and others).", "A ferroelectric cell's permittivity is that of one frozen domain. So a dopant or strain that makes it more polar can lower it here, and yet raise it at room temperature, by bringing the Curie point nearer. No such permittivity has a check against measurements.", "A finer k-mesh moved a soft mode's force constant by up to 0.1 eV/Å² in rutile, anatase and SrTiO₃, which is about 3% of a permittivity of 100, and 30% of one of 1,000. Equivalent axes can differ by as much. Four cases were repeated whole on finer meshes, which moved their gaps by under 1%.", "In the first 63 repeats in Quantum ESPRESSO, with other potentials, PBEsol's 1/ε differed by a median 3%. Soft crystals differed more: KTaO₃'s permittivity was about 330 here and 2,500 there, and BaO's 109 and 75.", "A doped cell is one arrangement, and not an average over them. So the arrangement, and the cell's shape, can decide the sign of a change, and of a trend with the share.", "The learned potential slightly favours polar forms. Of the first 135 cells that were searched again from another seed, two ended lower, by 1 and 4 meV per formula unit. "], "doubts": ["Some of these results are doubtful; see the notes after them."], "static_permittivity_along_a_b_c": {"r²SCAN+rVV10": [156, 119, 139], "PBEsol": [148, 121, 128], "LDA": [182, 142, 224]}, "mean_static_permittivity": {"r²SCAN+rVV10": 138, "PBEsol": 132, "LDA": 183}, "principal_static_permittivities": {"r²SCAN+rVV10": [114, 127, 175], "PBEsol": [109, 122, 166], "LDA": [138, 183, 229]}, "optical_permittivity_along_a_b_c": {"PBEsol on the r²SCAN+rVV10 structure": [5.91, 5.88, 5.92], "PBEsol": [5.88, 5.83, 5.89], "LDA": [6.0, 6.0, 6.04]}, "along a (the most polarisable axis in PBEsol)": {"static_permittivity's_numerical_range": {"r²SCAN+rVV10": [144, 171], "PBEsol": [137, 161], "LDA": [166, 203]}, "permittivity_between_fields_of_±1_MV_per_cm": {"r²SCAN+rVV10": 171, "PBEsol": 180, "LDA": 147}, "polarisation_gained_in_each_field_uC_per_cm2": {"r²SCAN+rVV10": [15.51, 14.54], "PBEsol": [16.4, 15.27], "LDA": [13.46, 12.39]}, "energy_stored_in_each_field_J_per_cm3": {"r²SCAN+rVV10": [5.56, 5.52], "PBEsol": [5.82, 5.68], "LDA": [5.12, 5.15]}}, "soft_mode_along_a_b_c_per_cm": {"r²SCAN+rVV10": [84, 84, 87], "PBEsol": [84, 79, 84], "LDA": [73, 91, 66]}, "its_share_of_the_ions'_permittivity": {"r²SCAN+rVV10": [0.14, 0.26, 0.3], "PBEsol": [0.33, 0.41, 0.33], "LDA": [0.15, 0.42, 0.47]}, "the_cell's_lowest_and_highest_optical_vibration_per_cm": {"PBEsol": [79, 803]}, "gap_eV": {"r²SCAN+rVV10": 2.94, "PBEsol": 2.57, "LDA": 2.43, "HSE06": 4.11, "dielectric-dependent hybrid": 4.1}, "dielectric-dependent_hybrid's_share_of_exact_exchange": 0.169, "space_group": {"r²SCAN+rVV10": "P1, with a polar distortion", "PBEsol": "P1, with a polar distortion", "LDA": "P1, with a polar distortion"}, "a_b_c_A": {"r²SCAN+rVV10": [3.828, 3.845, 3.84], "PBEsol": [3.821, 3.841, 3.836], "LDA": [3.782, 3.801, 3.797]}, "angles_deg": {"r²SCAN+rVV10": [88.9, 90.1, 90.1], "PBEsol": [88.7, 90.1, 90.1], "LDA": [88.6, 90.1, 90.1]}, "volume_per_formula_unit_A3": {"r²SCAN+rVV10": 56.5, "PBEsol": 56.29, "LDA": 54.56}, "mean_polar_shift_of_Ti_along_a_b_c_A": {"r²SCAN+rVV10": [-0.001, -0.046, 0.041], "PBEsol": [-0.001, -0.052, 0.048], "LDA": [-0.001, -0.031, 0.022]}, "polarisation_of_the_ions'_shifts_by_formal_charges_uC_per_cm2": {"r²SCAN+rVV10": 7.7, "PBEsol": 8.9, "LDA": 4.8}, "mean_angle_at_the_anions_that_join_octahedra_deg": {"r²SCAN+rVV10": 152.7, "PBEsol": 152.2, "LDA": 151.6}, "what_explains_them_in_r²SCAN+rVV10": {"by_element": {"Ca": {"mean_bond_A": 2.457, "shortest_bond_A": 2.29, "coordination": 7.4, "largest_shift_A": 0.3, "mean_PBEsol_born_charge_along_a_b_c_e": [2.41, 2.45, 2.46]}, "Ti": {"mean_bond_A": 1.953, "shortest_bond_A": 1.884, "coordination": 5.8, "largest_shift_A": 0.11, "mean_PBEsol_born_charge_along_a_b_c_e": [6.68, 6.52, 6.64]}, "Zr": {"mean_bond_A": 2.062, "shortest_bond_A": 2.059, "coordination": 6.0, "largest_shift_A": 0.01, "mean_PBEsol_born_charge_along_a_b_c_e": [6.37, 6.5, 6.37]}, "O": {"largest_shift_A": 0.55, "mean_PBEsol_born_charge_along_a_b_c_e": [-3.02, -2.99, -3.02]}}, "framework's_bonds": {"ideal": 48, "lost": 0, "new": 0}, "valence_edge": {"over_the_mean_potential_at_the_oxygen_cores_eV": 121.78, "elements'_shares": {"O": 0.95}}, "conduction_edge": {"over_the_mean_potential_at_the_oxygen_cores_eV": 124.73, "elements'_shares": {"Ti": 0.95}}}, "changes": {"from": "perovskite CaTiO₃, stress-free", "1000 over the mean static permittivity": {"r²SCAN+rVV10": 5.2, "PBEsol": 7.4, "LDA": 0.3, "methods_agree_on_the_sign": "too close to tell", "note": "In PBEsol this change is only an estimate, since a direction in the cell that it's compared with is too flat to resolve. With a force constant of 0.02 eV/Å² there, 1000 over that cell's permittivity is 0.2, but it could be from 0 to 0.9."}, "the permittivity between fields of ±1 MV/cm along the most polarisable axis": {"r²SCAN+rVV10": -20.0, "PBEsol": -28.0, "LDA": -2.0, "methods_agree_on_the_sign": "too close to tell"}, "the gap, in eV": {"r²SCAN+rVV10": 0.1, "PBEsol": 0.14, "LDA": 0.01, "HSE06": 0.14, "dielectric-dependent hybrid": 0.24, "methods_agree_on_the_sign": "too close to tell"}}, "r²SCAN+rVV10_structure": {"cell_A": [[7.655, -0.004, -0.008], [-0.004, 7.689, 0.076], [-0.008, 0.075, 7.68]], "fractional_positions": {"Ca": "0.9967 0.9753 0.9783; 0.9970 0.9682 0.4792; 0.9946 0.4746 0.9874; 0.9954 0.4877 0.4689; 0.5022 0.0118 0.0328; 0.5067 0.0219 0.5133; 0.5018 0.5263 0.0218; 0.5052 0.5245 0.5257", "Ti": "0.2451 0.2417 0.2528; 0.2480 0.7414 0.2543; 0.2564 0.7534 0.7556; 0.7432 0.2516 0.2555; 0.7537 0.2399 0.7552; 0.7500 0.7494 0.2502; 0.7532 0.7418 0.7541", "Zr": "0.2497 0.2508 0.7484", "O": "0.2001 0.2046 0.0087; 0.0009 0.2252 0.3045; 0.2887 0.0009 0.2943; 0.3022 0.3000 0.4886; 0.9906 0.3153 0.7154; 0.2003 0.9928 0.7001; 0.2859 0.7987 0.9979; 0.9988 0.7937 0.2226; 0.2122 0.5038 0.2027; 0.2116 0.7049 0.4968; 0.9975 0.7170 0.7969; 0.2995 0.5101 0.7959; 0.7980 0.2129 0.9985; 0.5028 0.2748 0.1937; 0.7136 0.0002 0.2873; 0.7044 0.2896 0.4959; 0.5098 0.1898 0.7827; 0.7981 0.0026 0.7087; 0.7120 0.7915 0.9993; 0.5000 0.7076 0.2756; 0.7867 0.5018 0.2102; 0.7858 0.7116 0.4989; 0.4995 0.7859 0.7020; 0.7021 0.5040 0.7894"}}, "notes_on_the_results": {"doubts": ["In PBEsol a field of 1 MV/cm seems to switch the cell to another polarisation or form, which may even lie slightly lower, so the permittivity between the fields includes that jump, and may not be reversible.", "In r²SCAN+rVV10, PBEsol and the LDA the cell is polar, so its permittivity may be a frozen ferroelectric's, and far from that at room temperature."]}, "run_times": ["a search with the learned potential PET-MAD, 3 runs (20 to 40 atoms): 64 to 239 s each on 16 vCPUs (AMD EPYC).", "PBEsol relaxation in VASP, 6 runs (40 atoms): 231 to 1,221 s each on 32 vCPUs (AMD EPYC, Intel Xeon).", "PBEsol forces on displaced atoms in VASP, 13 runs (40 atoms): 1,147 to 2,447 s each on 32 vCPUs (AMD EPYC, Intel Xeon).", "r²SCAN+rVV10 relaxation in VASP (40 atoms): 1,392 s on 32 vCPUs (AMD EPYC).", "PBEsol permittivity and Born charges by perturbation theory in VASP, 2 runs (40 atoms): 1,189 to 1,734 s each on 32 vCPUs (AMD EPYC).", "r²SCAN+rVV10 forces on displaced atoms in VASP, 6 runs (40 atoms): 1,011 to 1,336 s each on 32 vCPUs (AMD EPYC, Intel Xeon).", "r²SCAN+rVV10 relaxation under constant forces in VASP, 5 runs (40 atoms): 803 to 1,775 s each on 32 vCPUs (AMD EPYC, Intel Xeon).", "PBEsol relaxation under constant forces in VASP, 2 runs (40 atoms): 717 to 1,045 s each on 32 vCPUs (AMD EPYC).", "LDA relaxation in VASP (40 atoms): 690 s on 32 vCPUs (AMD EPYC).", "LDA forces on displaced atoms in VASP, 3 runs (40 atoms): 1,149 to 1,348 s each on 32 vCPUs (Intel Xeon).", "LDA permittivity and Born charges by perturbation theory in VASP (40 atoms): 1,343 s on 32 vCPUs (AMD EPYC).", "LDA relaxation under constant forces in VASP, 2 runs (40 atoms): 642 to 905 s each on 32 vCPUs (AMD EPYC).", "r²SCAN+rVV10 levels on a fine mesh in VASP (40 atoms): 713 s on 32 vCPUs (AMD EPYC).", "PBEsol levels on a fine mesh in VASP, 2 runs (40 atoms): 609 to 648 s each on 32 vCPUs (AMD EPYC).", "LDA levels on a fine mesh in VASP (40 atoms): 465 s on 32 vCPUs (AMD EPYC).", "HSE06 single point in VASP, 3 runs (20 to 40 atoms): 455 to 769 s each on 32 vCPUs (AMD EPYC).", "dielectric-dependent hybrid single point in VASP (40 atoms): 628 s on 32 vCPUs (AMD EPYC).", "PBEsol relaxation in VASP, 4 runs (20 atoms): 86 to 145 s each on 16 vCPUs (AMD EPYC, Intel Xeon).", "PBEsol forces on displaced atoms in VASP, 4 runs (20 atoms): 560 to 636 s each on 16 vCPUs (AMD EPYC).", "r²SCAN+rVV10 relaxation in VASP, 2 runs (20 atoms): 630 to 686 s each on 16 vCPUs (AMD EPYC).", "PBEsol permittivity and Born charges by perturbation theory in VASP, 2 runs (20 atoms): 764 to 872 s each on 16 vCPUs (AMD EPYC).", "r²SCAN+rVV10 forces on displaced atoms in VASP, 5 runs (20 atoms): 498 to 1,066 s each on 16 vCPUs (AMD EPYC, Intel Xeon).", "LDA relaxation in VASP, 2 runs (20 atoms): 141 to 154 s each on 16 vCPUs (AMD EPYC).", "LDA forces on displaced atoms in VASP, 3 runs (20 atoms): 151 to 623 s each on 16 vCPUs (AMD EPYC).", "PBEsol levels on a fine mesh in VASP, 2 runs (20 atoms): 107 to 126 s each on 16 vCPUs (AMD EPYC, Intel Xeon)."]}